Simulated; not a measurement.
{"formula": "AlAs", "space_group": "F-43m", "property": "the elastic constants, and the bulk, shear and Young's moduli", "method": {"name": "small strains, starting from the crystal as relaxed in LDA", "program": "our DFT code", "run_in": "LDA", "as_run": ["Our DFT code strained the relaxed crystal, in LDA."], "in_general": "The cell is strained slightly along each independent direction, its atoms are relaxed, and the elastic constants are read from the stresses, in the ground state's own method and magnetic order. The moduli are Hill's means for a dense polycrystal at 0 K. They say how a perfect crystal gives at first, and nothing of when it yields or breaks. Our DFT code, VASP or ABINIT gives the forces and stresses, and our own scripts fit the constants to them. Outside our DFT code they also relax the atoms, and they correct VASP's stress for its cutoff."}, "notes": ["Our DFT code strained the relaxed crystal, in LDA."], "values": {"bulk_modulus_in_GPa": 75, "shear_modulus_in_GPa": 41, "Young's_modulus_in_GPa": 105}, "structure": {"cell": {"a": 5.629}, "sites": [["Al", "4a", 0, 0, 0], ["As", "4c", 0.25, 0.25, 0.25]], "relaxed_in": "LDA", "starting_structure": "a measured one from the Crystallography Open Database"}, "notes_on_the_results": {"notes": ["Elastic constants in GPa (atoms relaxed under strains of about 1%): C₁₁ = 112, C₁₂ = 57.0, C₄₄ = 53.8.", "A polycrystal, by Hill's mean: bulk modulus 75.5 GPa, shear modulus 41.2 GPa, Young's modulus 105 GPa, Poisson's ratio 0.27."]}, "run_times": {"this_calculation": ["Our DFT code, LDA relaxation in a fixed cell for the elastic constants, 2 runs (2 atoms, 432 k-points, 3 steps): 3 s each on 4 vCPUs (Intel Xeon)."]}}